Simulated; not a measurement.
{"material": "amorphous Pr₀.₉Ti₀.₁O₀.₉₄N₀.₄ on 4H-SiC", "family": "amorphous insulators on GaN and silicon carbide", "design": {"channel": "4H-SiC", "host": "Pr", "guest": "Ti", "share": 0.1, "nitrogen": 0.3}, "what": "one periodic stack of amorphous Pr₀.₉Ti₀.₁O₀.₉₄N₀.₄ and 4H-SiC(0001), with two interfaces", "formula": "Pr35Ti4C120H24N19O44Si120", "method": "Quenched from the melt with the learned potential PET-MAD, and partly relaxed in r²SCAN (our DFT code) with the channel's inner planes held. The barriers use this stack's line-up, HSE06 edges for the channel, and dielectric-dependent PBE0 edges for the vibrating glass. The channel is two mirrored halves, whose backs are capped with hydrogen and face each other across a gap.", "check_against_measurements": {"summary": "Barriers for holes were compared with 18 photoemission values from three groups, mostly of simple oxides on GaN. A change of insulator within one group's values was 0.63 eV off, against 1.03 eV for predicting no change, but among the metal oxides alone it was hardly better than predicting no change. Barriers for electrons failed the same check (1.6 eV off, no better than no change), and oxynitrides, the interface's own dipole and the other properties are unchecked.", "properties": {"barrier for holes": {"bar": "missed, with an error in a change of 0.63 eV, where 0.5 was allowed and predicting no change gives 1.03", "least_change_taken_as_resolved": "0.65 eV"}}, "failed": {"barrier for electrons": "an error in a change of 1.63 eV, against a bar of 0.50 and 1.60 for predicting no change"}}, "known_limit": "Against 12 measured cases on GaN and SiC, ten of this method's conduction edges were within about 0.8 eV, as often high as low. MgO's was about 3 eV too low, and that of an oxide of Al and Ti 1.5 eV too high. So a change in the barrier for electrons between insulators was no better than predicting none. Where our DFT code holds a lanthanide's 4f shell in the core, it uses pslibrary's PAW files with an added f projector. That projector was set by agreement with VASP, so a repeat in VASP isn't wholly independent.", "caveats": ["The learned potential treated Pr as La. DFT has Pr with its 4f shell in the core, so the edges leave out any 4f levels.", "By our own rule, a cell is partly crystallised if its cations' strongest Bragg peak is over half a perfect crystal's. Glassy ones have 0.15 to 0.4 of it, and some lie between.", "The hybrid's gaps of these glasses can miss those of real films by about 2 eV either way. Silica's is 9.9 eV against a measured 8.9 (Afanas'ev and Stesmans, 2000), and MgO's barriers on GaN are 2.3 eV for holes and 0.1 for electrons, against a measured 1.2 and 2.8 (Supardan and colleagues, 2019)."], "quench_ps": 13.8, "partly_crystallised": false, "strongest_bragg_peak_of_the_cations": 0.428, "barriers_ev": {"electrons": -0.478, "holes": 0.599}, "r2scan_gap_at_one_k_point_ev": 1.398, "largest_force_left_ev_angstrom": 0.156, "structure_from_learned_potential": {"lattice_angstrom": [[9.228, 5.328, 0.0], [-9.228, 5.328, 0.0], [0.0, 0.0, 48.61]], "sites_fractional": [["Si", 0.0147, 0.5054, 0.5668], ["Si", 0.1776, 0.841, 0.5666], ["Si", 0.9972, 0.0072, 0.5654], ["Si", 0.1679, 0.3368, 0.5569], ["Si", 0.3393, 0.6681, 0.5631], ["Si", 0.3314, 0.1692, 0.5628], ["Si", 0.4908, 0.4917, 0.5636], ["Si", 0.6662, 0.8264, 0.5634], ["Si", 0.508, 0.0011, 0.5655], ["Si", 0.667, 0.3373, 0.5678], ["Si", 0.8425, 0.6691, 0.5652], ["Si", 0.8354, 0.1736, 0.5636], ["C", 0.1727, 0.6722, 0.5515], ["C", 0.3405, 0.0045, 0.5518], ["C", 0.1649, 0.1665, 0.5495], ["C", 0.335, 0.5026, 0.5486], ["C", 0.5043, 0.8351, 0.5507], ["C", 0.5007, 0.3328, 0.5509], ["C", 0.6673, 0.6601, 0.5517], ["C", 0.8304, 0.0011, 0.5512], ["C", 0.6681, 0.1712, 0.5519], ["C", 0.84, 0.5008, 0.5532], ["C", 0.0055, 0.8401, 0.5527], ["C", 0.0005, 0.3364, 0.5498], ["Si", 0.167, 0.6679, 0.5127], ["Si", 0.3349, 0.0004, 0.5127], ["Si", 0.166, 0.1659, 0.5111], ["Si", 0.3338, 0.5007, 0.5106], ["Si", 0.5007, 0.8344, 0.5121], ["Si", 0.5011, 0.3333, 0.5123], ["Si", 0.6671, 0.665, 0.5125], ["Si", 0.8325, 0.9999, 0.5123], ["Si", 0.6663, 0.1676, 0.5128], ["Si", 0.8346, 0.4999, 0.5135], ["Si", 0.0011, 0.8345, 0.5131], ["Si", 0.9994, 0.3342, 0.5113], ["C", 0.1667, 0.5, 0.4991], ["C", 0.3333, 0.8333, 0.4991], ["C", 0.1667, 1.0, 0.4991], ["C", 0.3333, 0.3333, 0.4991], ["C", 0.5, 0.6667, 0.4991], ["C", 0.5, 0.1667, 0.4991], ["C", 0.6667, 0.5, 0.4991], ["C", 0.8333, 0.8333, 0.4991], ["C", 0.6667, 1.0, 0.4991], ["C", 0.8333, 0.3333, 0.4991], ["C", 0.0, 0.6667, 0.4991], ["C", 0.0, 0.1667, 0.4991], ["Si", 0.1667, 0.5, 0.4602], ["Si", 0.3333, 0.8333, 0.4602], ["Si", 0.1667, 1.0, 0.4602], ["Si", 0.3333, 0.3333, 0.4602], ["Si", 0.5, 0.6667, 0.4602], ["Si", 0.5, 0.1667, 0.4602], ["Si", 0.6667, 0.5, 0.4602], ["Si", 0.8333, 0.8333, 0.4602], ["Si", 0.6667, 1.0, 0.4602], ["Si", 0.8333, 0.3333, 0.4602], ["Si", 0.0, 0.6667, 0.4602], ["Si", 0.0, 0.1667, 0.4602], ["C", 0.1667, 0.6667, 0.4472], ["C", 0.3333, 0.0, 0.4472], ["C", 0.1667, 0.1667, 0.4472], ["C", 0.3333, 0.5, 0.4472], ["C", 0.5, 0.8333, 0.4472], ["C", 0.5, 0.3333, 0.4472], ["C", 0.6667, 0.6667, 0.4472], ["C", 0.8333, 0.0, 0.4472], ["C", 0.6667, 0.1667, 0.4472], ["C", 0.8333, 0.5, 0.4472], ["C", 0.0, 0.8333, 0.4472], ["C", 0.0, 0.3333, 0.4472], ["Si", 0.1667, 0.6667, 0.4084], ["Si", 0.3333, 0.0, 0.4084], ["Si", 0.1667, 0.1667, 0.4084], ["Si", 0.3333, 0.5, 0.4084], ["Si", 0.5, 0.8333, 0.4084], ["Si", 0.5, 0.3333, 0.4084], ["Si", 0.6667, 0.6667, 0.4084], ["Si", 0.8333, 0.0, 0.4084], ["Si", 0.6667, 0.1667, 0.4084], ["Si", 0.8333, 0.5, 0.4084], ["Si", 0.0, 0.8333, 0.4084], ["Si", 0.0, 0.3333, 0.4084], ["C", 1.0, 0.5, 0.3955], ["C", 0.1667, 0.8333, 0.3955], ["C", 0.0, 0.0, 0.3955], ["C", 0.1667, 0.3333, 0.3955], ["C", 0.3333, 0.6667, 0.3955], ["C", 0.3333, 0.1667, 0.3955], ["C", 0.5, 0.5, 0.3955], ["C", 0.6667, 0.8333, 0.3955], ["C", 0.5, 1.0, 0.3955], ["C", 0.6667, 0.3333, 0.3955], ["C", 0.8333, 0.6667, 0.3955], ["C", 0.8333, 0.1667, 0.3955], ["Si", 1.0, 0.5, 0.3566], ["Si", 0.1667, 0.8333, 0.3566], ["Si", 0.0, 0.0, 0.3566], ["Si", 0.1667, 0.3333, 0.3566], ["Si", 0.3333, 0.6667, 0.3566], ["Si", 0.3333, 0.1667, 0.3566], ["Si", 0.5, 0.5, 0.3566], ["Si", 0.6667, 0.8333, 0.3566], ["Si", 0.5, 1.0, 0.3566], ["Si", 0.6667, 0.3333, 0.3566], ["Si", 0.8333, 0.6667, 0.3566], ["Si", 0.8333, 0.1667, 0.3566], ["C", 0.1667, 0.6667, 0.3436], ["C", 0.3333, 0.0, 0.3436], ["C", 0.1667, 0.1667, 0.3436], ["C", 0.3333, 0.5, 0.3436], ["C", 0.5, 0.8333, 0.3436], ["C", 0.5, 0.3333, 0.3436], ["C", 0.6667, 0.6667, 0.3436], ["C", 0.8333, 0.0, 0.3436], ["C", 0.6667, 0.1667, 0.3436], ["C", 0.8333, 0.5, 0.3436], ["C", 0.0, 0.8333, 0.3436], ["C", 0.0, 0.3333, 0.3436], ["H", 0.1667, 0.6667, 0.3216], ["H", 0.3333, 0.0, 0.3216], ["H", 0.1667, 0.1667, 0.3216], ["H", 0.3333, 0.5, 0.3216], ["H", 0.5, 0.8333, 0.3216], ["H", 0.5, 0.3333, 0.3216], ["H", 0.6667, 0.6667, 0.3216], ["H", 0.8333, 0.0, 0.3216], ["H", 0.6667, 0.1667, 0.3216], ["H", 0.8333, 0.5, 0.3216], ["H", 0.0, 0.8333, 0.3216], ["H", 0.0, 0.3333, 0.3216], ["Si", 0.004, 0.5044, 0.0], ["Si", 0.1723, 0.8369, 0.9995], ["Si", 0.9993, 0.0036, 0.9971], ["Si", 0.1643, 0.3362, 0.9998], ["Si", 0.334, 0.6676, 0.004], ["Si", 0.3344, 0.1669, 0.9983], ["Si", 0.4959, 0.4984, 0.9995], ["Si", 0.6629, 0.8303, 0.9983], ["Si", 0.503, 0.0027, 0.9997], ["Si", 0.666, 0.3386, 0.9984], ["Si", 0.8355, 0.6716, 0.9994], ["Si", 0.8358, 0.1785, 0.0014], ["C", 0.1676, 0.6701, 0.0137], ["C", 0.3361, 0.0025, 0.0126], ["C", 0.1667, 0.1681, 0.0116], ["C", 0.3327, 0.5, 0.0136], ["C", 0.5021, 0.8359, 0.0133], ["C", 0.4987, 0.3341, 0.0124], ["C", 0.6651, 0.6664, 0.0123], ["C", 0.8313, 0.0024, 0.0112], ["C", 0.6653, 0.1712, 0.0131], ["C", 0.8349, 0.5035, 0.0124], ["C", 0.0035, 0.8383, 0.0118], ["C", 0.0029, 0.3392, 0.0143], ["Si", 0.1666, 0.6671, 0.0523], ["Si", 0.3338, 0.0008, 0.0515], ["Si", 0.1664, 0.1664, 0.0509], ["Si", 0.3332, 0.4998, 0.0522], ["Si", 0.5006, 0.8338, 0.0521], ["Si", 0.4998, 0.3332, 0.0513], ["Si", 0.6664, 0.6666, 0.0513], ["Si", 0.8331, 0.0, 0.0509], ["Si", 0.666, 0.1677, 0.0517], ["Si", 0.8333, 0.5004, 0.0513], ["Si", 0.0009, 0.8347, 0.0511], ["Si", 0.0005, 0.3343, 0.0523], ["C", 0.1667, 0.5, 0.0646], ["C", 0.3333, 0.8333, 0.0646], ["C", 0.1667, 1.0, 0.0646], ["C", 0.3333, 0.3333, 0.0646], ["C", 0.5, 0.6667, 0.0646], ["C", 0.5, 0.1667, 0.0646], ["C", 0.6667, 0.5, 0.0646], ["C", 0.8333, 0.8333, 0.0646], ["C", 0.6667, 1.0, 0.0646], ["C", 0.8333, 0.3333, 0.0646], ["C", 0.0, 0.6667, 0.0646], ["C", 0.0, 0.1667, 0.0646], ["Si", 0.1667, 0.5, 0.1036], ["Si", 0.3333, 0.8333, 0.1036], ["Si", 0.1667, 1.0, 0.1036], ["Si", 0.3333, 0.3333, 0.1036], ["Si", 0.5, 0.6667, 0.1036], ["Si", 0.5, 0.1667, 0.1036], ["Si", 0.6667, 0.5, 0.1036], ["Si", 0.8333, 0.8333, 0.1036], ["Si", 0.6667, 1.0, 0.1036], ["Si", 0.8333, 0.3333, 0.1036], ["Si", 0.0, 0.6667, 0.1036], ["Si", 0.0, 0.1667, 0.1036], ["C", 0.1667, 0.6667, 0.1166], ["C", 0.3333, 0.0, 0.1166], ["C", 0.1667, 0.1667, 0.1166], ["C", 0.3333, 0.5, 0.1166], ["C", 0.5, 0.8333, 0.1166], ["C", 0.5, 0.3333, 0.1166], ["C", 0.6667, 0.6667, 0.1166], ["C", 0.8333, 0.0, 0.1166], ["C", 0.6667, 0.1667, 0.1166], ["C", 0.8333, 0.5, 0.1166], ["C", 0.0, 0.8333, 0.1166], ["C", 0.0, 0.3333, 0.1166], ["Si", 0.1667, 0.6667, 0.1554], ["Si", 0.3333, 0.0, 0.1554], ["Si", 0.1667, 0.1667, 0.1554], ["Si", 0.3333, 0.5, 0.1554], ["Si", 0.5, 0.8333, 0.1554], ["Si", 0.5, 0.3333, 0.1554], ["Si", 0.6667, 0.6667, 0.1554], ["Si", 0.8333, 0.0, 0.1554], ["Si", 0.6667, 0.1667, 0.1554], ["Si", 0.8333, 0.5, 0.1554], ["Si", 0.0, 0.8333, 0.1554], ["Si", 0.0, 0.3333, 0.1554], ["C", 1.0, 0.5, 0.1682], ["C", 0.1667, 0.8333, 0.1682], ["C", 0.0, 0.0, 0.1682], ["C", 0.1667, 0.3333, 0.1682], ["C", 0.3333, 0.6667, 0.1682], ["C", 0.3333, 0.1667, 0.1682], ["C", 0.5, 0.5, 0.1682], ["C", 0.6667, 0.8333, 0.1682], ["C", 0.5, 1.0, 0.1682], ["C", 0.6667, 0.3333, 0.1682], ["C", 0.8333, 0.6667, 0.1682], ["C", 0.8333, 0.1667, 0.1682], ["Si", 1.0, 0.5, 0.2072], ["Si", 0.1667, 0.8333, 0.2072], ["Si", 0.0, 0.0, 0.2072], ["Si", 0.1667, 0.3333, 0.2072], ["Si", 0.3333, 0.6667, 0.2072], ["Si", 0.3333, 0.1667, 0.2072], ["Si", 0.5, 0.5, 0.2072], ["Si", 0.6667, 0.8333, 0.2072], ["Si", 0.5, 1.0, 0.2072], ["Si", 0.6667, 0.3333, 0.2072], ["Si", 0.8333, 0.6667, 0.2072], ["Si", 0.8333, 0.1667, 0.2072], ["C", 0.1667, 0.6667, 0.2202], ["C", 0.3333, 0.0, 0.2202], ["C", 0.1667, 0.1667, 0.2202], ["C", 0.3333, 0.5, 0.2202], ["C", 0.5, 0.8333, 0.2202], ["C", 0.5, 0.3333, 0.2202], ["C", 0.6667, 0.6667, 0.2202], ["C", 0.8333, 0.0, 0.2202], ["C", 0.6667, 0.1667, 0.2202], ["C", 0.8333, 0.5, 0.2202], ["C", 0.0, 0.8333, 0.2202], ["C", 0.0, 0.3333, 0.2202], ["H", 0.1667, 0.6667, 0.2422], ["H", 0.3333, 0.0, 0.2422], ["H", 0.1667, 0.1667, 0.2422], ["H", 0.3333, 0.5, 0.2422], ["H", 0.5, 0.8333, 0.2422], ["H", 0.5, 0.3333, 0.2422], ["H", 0.6667, 0.6667, 0.2422], ["H", 0.8333, 0.0, 0.2422], ["H", 0.6667, 0.1667, 0.2422], ["H", 0.8333, 0.5, 0.2422], ["H", 0.0, 0.8333, 0.2422], ["H", 0.0, 0.3333, 0.2422], ["Pr", 0.7757, 0.0316, 0.9382], ["N", 0.668, 0.3474, 0.963], ["N", 0.1969, 0.5748, 0.8552], ["N", 0.6629, 0.493, 0.6703], ["Pr", 0.4477, 0.1391, 0.6245], ["O", 0.1567, 0.1998, 0.8364], ["Ti", 0.5736, 0.832, 0.8888], ["Pr", 0.3388, 0.6696, 0.7688], ["O", 0.7293, 0.1912, 0.7894], ["N", 0.0643, 0.5263, 0.7858], ["Pr", 0.7735, 0.0161, 0.7699], ["O", 0.5246, 0.9998, 0.5997], ["N", 0.1016, 0.009, 0.708], ["Ti", 0.3177, 0.5219, 0.8751], ["Pr", 0.5402, 0.2567, 0.7879], ["O", 0.4467, 0.5131, 0.8504], ["O", 0.1723, 0.3515, 0.8926], ["Pr", 0.6058, 0.3034, 0.7009], ["O", 0.1643, 0.3466, 0.9668], ["O", 0.825, 0.4991, 0.8562], ["N", 0.3962, 0.5209, 0.7434], ["Pr", 0.6316, 0.7371, 0.8264], ["O", 0.9794, 0.6258, 0.7227], ["O", 0.2716, 0.1044, 0.7707], ["Ti", 0.8428, 0.3918, 0.9458], ["N", 0.6545, 0.3398, 0.6033], ["N", 0.0487, 0.5012, 0.6013], ["O", 0.1288, 0.0538, 0.9078], ["Ti", 0.2636, 0.1162, 0.6848], ["O", 0.7062, 0.7159, 0.7158], ["Pr", 0.1447, 0.2689, 0.6172], ["O", 0.0627, 0.3488, 0.7168], ["O", 0.0347, 0.6237, 0.6602], ["O", 0.1046, 0.8413, 0.8333], ["N", 0.9922, 0.0363, 0.6004], ["Pr", 0.0371, 0.8871, 0.6271], ["O", 0.8654, 0.5521, 0.9216], ["O", 0.4775, 0.4881, 0.9661], ["N", 0.2003, 0.8567, 0.6015], ["Pr", 0.2542, 0.7087, 0.6279], ["Pr", 0.5756, 0.3907, 0.8575], ["Pr", 0.0963, 0.3712, 0.8193], ["Pr", 0.8707, 0.7044, 0.6873], ["O", 0.9933, 0.0038, 0.9634], ["Pr", 0.1214, 0.8628, 0.7445], ["O", 0.0307, 0.1995, 0.7761], ["O", 0.5086, 0.9942, 0.9663], ["O", 0.9333, 0.7965, 0.777], ["Pr", 0.9298, 0.1253, 0.6942], ["N", 0.5832, 0.7793, 0.7822], ["N", 0.4178, 0.0791, 0.6793], ["N", 0.6562, 0.5013, 0.8058], ["Pr", 0.2601, 0.2819, 0.9334], ["O", 0.1782, 0.7484, 0.9061], ["O", 0.5229, 0.1812, 0.8343], ["O", 0.8478, 0.1949, 0.5971], ["O", 0.4536, 0.468, 0.5964], ["Pr", 0.1491, 0.5862, 0.6982], ["O", 0.8297, 0.9801, 0.8198], ["Pr", 0.2796, 0.8222, 0.8625], ["O", 0.67, 0.3834, 0.7463], ["Pr", 0.3496, 0.7493, 0.9399], ["Pr", 0.9296, 0.617, 0.8142], ["O", 0.9447, 0.2192, 0.6506], ["O", 0.189, 0.8323, 0.9661], ["O", 0.6452, 0.8186, 0.9648], ["Pr", 0.6686, 0.6193, 0.761], ["Pr", 0.6935, 0.1041, 0.8382], ["O", 0.8153, 0.8375, 0.652], ["Pr", 0.6492, 0.5659, 0.9335], ["N", 0.5229, 0.9387, 0.9109], ["Pr", 0.0362, 0.8275, 0.9331], ["Pr", 0.0808, 0.0157, 0.8064], ["Pr", 0.9683, 0.4626, 0.8866], ["Pr", 0.2239, 0.2724, 0.744], ["O", 0.3064, 0.1752, 0.596], ["N", 0.7338, 0.095, 0.7201], ["O", 0.016, 0.513, 0.9666], ["Pr", 0.4841, 0.5631, 0.6959], ["O", 0.5016, 0.3487, 0.9077], ["O", 0.3397, 0.1615, 0.9647], ["O", 0.8368, 0.6844, 0.9661], ["O", 0.2076, 0.1332, 0.6495], ["O", 0.8445, 0.2136, 0.9688], ["Pr", 0.8701, 0.4006, 0.6305], ["Pr", 0.4912, 0.9241, 0.7025], ["O", 0.9237, 0.2646, 0.853], ["O", 0.776, 0.9068, 0.8945], ["Pr", 0.5173, 0.1555, 0.9305], ["O", 0.8545, 0.6764, 0.5994], ["N", 0.3843, 0.705, 0.6767], ["Pr", 0.6433, 0.587, 0.6239], ["N", 0.4379, 0.6428, 0.9039], ["O", 0.2988, 0.7946, 0.733], ["O", 0.3606, 0.6582, 0.5956], ["Pr", 0.0157, 0.1111, 0.8746], ["O", 0.3741, 0.296, 0.7027], ["Pr", 0.9028, 0.3799, 0.7522], ["N", 0.7944, 0.2605, 0.9168], ["O", 0.6647, 0.8064, 0.5969], ["N", 0.528, 0.8574, 0.8523], ["Pr", 0.7525, 0.9942, 0.6248]]}, "structure_after_r2scan": {"lattice_angstrom": [[9.228, 5.328, 0.0], [-9.228, 5.328, 0.0], [0.0, 0.0, 48.61]], "sites_fractional": [["Si", 0.0093, 0.5013, 0.5665], ["Si", 0.1766, 0.8387, 0.5678], ["Si", 0.9909, 0.9984, 0.5651], ["Si", 0.1665, 0.3353, 0.5534], ["Si", 0.3362, 0.6672, 0.5635], ["Si", 0.3302, 0.1692, 0.5633], ["Si", 0.4897, 0.4905, 0.5633], ["Si", 0.662, 0.8198, 0.5631], ["Si", 0.5086, 0.9978, 0.5654], ["Si", 0.6625, 0.3323, 0.5677], ["Si", 0.8378, 0.6642, 0.5647], ["Si", 0.8322, 0.1671, 0.5635], ["C", 0.1694, 0.6696, 0.5519], ["C", 0.3393, 0.0033, 0.5527], ["C", 0.1612, 0.164, 0.5503], ["C", 0.3328, 0.5012, 0.5488], ["C", 0.5018, 0.8315, 0.5505], ["C", 0.4981, 0.3307, 0.5507], ["C", 0.6653, 0.6567, 0.5509], ["C", 0.827, 0.996, 0.5511], ["C", 0.6673, 0.1685, 0.5518], ["C", 0.8362, 0.4967, 0.553], ["C", 0.0036, 0.8357, 0.5529], ["C", 0.9984, 0.3326, 0.5501], ["Si", 0.1665, 0.6681, 0.5129], ["Si", 0.3353, 0.0005, 0.513], ["Si", 0.1654, 0.1651, 0.5108], ["Si", 0.3342, 0.5013, 0.5103], ["Si", 0.5003, 0.8339, 0.5121], ["Si", 0.5012, 0.3329, 0.5123], ["Si", 0.6668, 0.6641, 0.5122], ["Si", 0.8312, 0.9984, 0.5123], ["Si", 0.666, 0.1669, 0.5128], ["Si", 0.8338, 0.4993, 0.5134], ["Si", 0.0006, 0.8333, 0.5132], ["Si", 0.9985, 0.3335, 0.5109], ["C", 0.1667, 0.5, 0.4991], ["C", 0.3333, 0.8333, 0.4991], ["C", 0.1667, 1.0, 0.4991], ["C", 0.3333, 0.3333, 0.4991], ["C", 0.5, 0.6667, 0.4991], ["C", 0.5, 0.1667, 0.4991], ["C", 0.6667, 0.5, 0.4991], ["C", 0.8333, 0.8333, 0.4991], ["C", 0.6667, 1.0, 0.4991], ["C", 0.8333, 0.3333, 0.4991], ["C", 0.0, 0.6667, 0.4991], ["C", 0.0, 0.1667, 0.4991], ["Si", 0.1667, 0.5, 0.4602], ["Si", 0.3333, 0.8333, 0.4602], ["Si", 0.1667, 1.0, 0.4602], ["Si", 0.3333, 0.3333, 0.4602], ["Si", 0.5, 0.6667, 0.4602], ["Si", 0.5, 0.1667, 0.4602], ["Si", 0.6667, 0.5, 0.4602], ["Si", 0.8333, 0.8333, 0.4602], ["Si", 0.6667, 1.0, 0.4602], ["Si", 0.8333, 0.3333, 0.4602], ["Si", 0.0, 0.6667, 0.4602], ["Si", 0.0, 0.1667, 0.4602], ["C", 0.1667, 0.6667, 0.4472], ["C", 0.3333, 0.0, 0.4472], ["C", 0.1667, 0.1667, 0.4472], ["C", 0.3333, 0.5, 0.4472], ["C", 0.5, 0.8333, 0.4472], ["C", 0.5, 0.3333, 0.4472], ["C", 0.6667, 0.6667, 0.4472], ["C", 0.8333, 0.0, 0.4472], ["C", 0.6667, 0.1667, 0.4472], ["C", 0.8333, 0.5, 0.4472], ["C", 0.0, 0.8333, 0.4472], ["C", 0.0, 0.3333, 0.4472], ["Si", 0.1667, 0.6667, 0.4084], ["Si", 0.3333, 0.0, 0.4084], ["Si", 0.1667, 0.1667, 0.4084], ["Si", 0.3333, 0.5, 0.4084], ["Si", 0.5, 0.8333, 0.4084], ["Si", 0.5, 0.3333, 0.4084], ["Si", 0.6667, 0.6667, 0.4084], ["Si", 0.8333, 0.0, 0.4084], ["Si", 0.6667, 0.1667, 0.4084], ["Si", 0.8333, 0.5, 0.4084], ["Si", 0.0, 0.8333, 0.4084], ["Si", 0.0, 0.3333, 0.4084], ["C", 1.0, 0.5, 0.3955], ["C", 0.1667, 0.8333, 0.3955], ["C", 0.0, 0.0, 0.3955], ["C", 0.1667, 0.3333, 0.3955], ["C", 0.3333, 0.6667, 0.3955], ["C", 0.3333, 0.1667, 0.3955], ["C", 0.5, 0.5, 0.3955], ["C", 0.6667, 0.8333, 0.3955], ["C", 0.5, 1.0, 0.3955], ["C", 0.6667, 0.3333, 0.3955], ["C", 0.8333, 0.6667, 0.3955], ["C", 0.8333, 0.1667, 0.3955], ["Si", 1.0, 0.5, 0.3566], ["Si", 0.1667, 0.8333, 0.3566], ["Si", 0.0, 0.0, 0.3566], ["Si", 0.1667, 0.3333, 0.3566], ["Si", 0.3333, 0.6667, 0.3566], ["Si", 0.3333, 0.1667, 0.3566], ["Si", 0.5, 0.5, 0.3566], ["Si", 0.6667, 0.8333, 0.3566], ["Si", 0.5, 1.0, 0.3566], ["Si", 0.6667, 0.3333, 0.3566], ["Si", 0.8333, 0.6667, 0.3566], ["Si", 0.8333, 0.1667, 0.3566], ["C", 0.1667, 0.6667, 0.3436], ["C", 0.3333, 0.0, 0.3436], ["C", 0.1667, 0.1667, 0.3436], ["C", 0.3333, 0.5, 0.3436], ["C", 0.5, 0.8333, 0.3436], ["C", 0.5, 0.3333, 0.3436], ["C", 0.6667, 0.6667, 0.3436], ["C", 0.8333, 0.0, 0.3436], ["C", 0.6667, 0.1667, 0.3436], ["C", 0.8333, 0.5, 0.3436], ["C", 0.0, 0.8333, 0.3436], ["C", 0.0, 0.3333, 0.3436], ["H", 0.1667, 0.6667, 0.3216], ["H", 0.3333, 0.0, 0.3216], ["H", 0.1667, 0.1667, 0.3216], ["H", 0.3333, 0.5, 0.3216], ["H", 0.5, 0.8333, 0.3216], ["H", 0.5, 0.3333, 0.3216], ["H", 0.6667, 0.6667, 0.3216], ["H", 0.8333, 0.0, 0.3216], ["H", 0.6667, 0.1667, 0.3216], ["H", 0.8333, 0.5, 0.3216], ["H", 0.0, 0.8333, 0.3216], ["H", 0.0, 0.3333, 0.3216], ["Si", 0.0028, 0.5014, 0.0002], ["Si", 0.1724, 0.8365, 0.9998], ["Si", 0.9987, 0.0021, 0.997], ["Si", 0.1628, 0.3337, 0.9992], ["Si", 0.3327, 0.6656, 0.009], ["Si", 0.335, 0.1656, 0.9983], ["Si", 0.4971, 0.4973, 0.9991], ["Si", 0.6623, 0.8284, 0.9983], ["Si", 0.5012, 0.0028, 0.9998], ["Si", 0.6663, 0.3375, 0.9983], ["Si", 0.8348, 0.6704, 0.9988], ["Si", 0.835, 0.1763, 0.0013], ["C", 0.1668, 0.6682, 0.0138], ["C", 0.3354, 0.0016, 0.0129], ["C", 0.1668, 0.167, 0.0113], ["C", 0.3324, 0.4985, 0.0133], ["C", 0.5003, 0.8343, 0.0131], ["C", 0.499, 0.3334, 0.0123], ["C", 0.6651, 0.6654, 0.0121], ["C", 0.8305, 0.0008, 0.0111], ["C", 0.665, 0.1696, 0.013], ["C", 0.8349, 0.5029, 0.0122], ["C", 0.0029, 0.8366, 0.0116], ["C", 0.0025, 0.3371, 0.0142], ["Si", 0.1656, 0.6667, 0.0529], ["Si", 0.3337, 0.0012, 0.0515], ["Si", 0.1661, 0.1659, 0.0507], ["Si", 0.3331, 0.4986, 0.0526], ["Si", 0.5009, 0.8343, 0.0526], ["Si", 0.5003, 0.3332, 0.0511], ["Si", 0.6668, 0.6662, 0.0511], ["Si", 0.8332, 0.9997, 0.0508], ["Si", 0.6658, 0.1679, 0.0515], ["Si", 0.8329, 0.4999, 0.0511], ["Si", 0.0008, 0.8347, 0.0508], ["Si", 0.0001, 0.3335, 0.0521], ["C", 0.1667, 0.5, 0.0646], ["C", 0.3333, 0.8333, 0.0646], ["C", 0.1667, 1.0, 0.0646], ["C", 0.3333, 0.3333, 0.0646], ["C", 0.5, 0.6667, 0.0646], ["C", 0.5, 0.1667, 0.0646], ["C", 0.6667, 0.5, 0.0646], ["C", 0.8333, 0.8333, 0.0646], ["C", 0.6667, 1.0, 0.0646], ["C", 0.8333, 0.3333, 0.0646], ["C", 0.0, 0.6667, 0.0646], ["C", 0.0, 0.1667, 0.0646], ["Si", 0.1667, 0.5, 0.1036], ["Si", 0.3333, 0.8333, 0.1036], ["Si", 0.1667, 1.0, 0.1036], ["Si", 0.3333, 0.3333, 0.1036], ["Si", 0.5, 0.6667, 0.1036], ["Si", 0.5, 0.1667, 0.1036], ["Si", 0.6667, 0.5, 0.1036], ["Si", 0.8333, 0.8333, 0.1036], ["Si", 0.6667, 1.0, 0.1036], ["Si", 0.8333, 0.3333, 0.1036], ["Si", 0.0, 0.6667, 0.1036], ["Si", 0.0, 0.1667, 0.1036], ["C", 0.1667, 0.6667, 0.1166], ["C", 0.3333, 0.0, 0.1166], ["C", 0.1667, 0.1667, 0.1166], ["C", 0.3333, 0.5, 0.1166], ["C", 0.5, 0.8333, 0.1166], ["C", 0.5, 0.3333, 0.1166], ["C", 0.6667, 0.6667, 0.1166], ["C", 0.8333, 0.0, 0.1166], ["C", 0.6667, 0.1667, 0.1166], ["C", 0.8333, 0.5, 0.1166], ["C", 0.0, 0.8333, 0.1166], ["C", 0.0, 0.3333, 0.1166], ["Si", 0.1667, 0.6667, 0.1554], ["Si", 0.3333, 0.0, 0.1554], ["Si", 0.1667, 0.1667, 0.1554], ["Si", 0.3333, 0.5, 0.1554], ["Si", 0.5, 0.8333, 0.1554], ["Si", 0.5, 0.3333, 0.1554], ["Si", 0.6667, 0.6667, 0.1554], ["Si", 0.8333, 0.0, 0.1554], ["Si", 0.6667, 0.1667, 0.1554], ["Si", 0.8333, 0.5, 0.1554], ["Si", 0.0, 0.8333, 0.1554], ["Si", 0.0, 0.3333, 0.1554], ["C", 1.0, 0.5, 0.1682], ["C", 0.1667, 0.8333, 0.1682], ["C", 0.0, 0.0, 0.1682], ["C", 0.1667, 0.3333, 0.1682], ["C", 0.3333, 0.6667, 0.1682], ["C", 0.3333, 0.1667, 0.1682], ["C", 0.5, 0.5, 0.1682], ["C", 0.6667, 0.8333, 0.1682], ["C", 0.5, 1.0, 0.1682], ["C", 0.6667, 0.3333, 0.1682], ["C", 0.8333, 0.6667, 0.1682], ["C", 0.8333, 0.1667, 0.1682], ["Si", 1.0, 0.5, 0.2072], ["Si", 0.1667, 0.8333, 0.2072], ["Si", 0.0, 0.0, 0.2072], ["Si", 0.1667, 0.3333, 0.2072], ["Si", 0.3333, 0.6667, 0.2072], ["Si", 0.3333, 0.1667, 0.2072], ["Si", 0.5, 0.5, 0.2072], ["Si", 0.6667, 0.8333, 0.2072], ["Si", 0.5, 1.0, 0.2072], ["Si", 0.6667, 0.3333, 0.2072], ["Si", 0.8333, 0.6667, 0.2072], ["Si", 0.8333, 0.1667, 0.2072], ["C", 0.1667, 0.6667, 0.2202], ["C", 0.3333, 0.0, 0.2202], ["C", 0.1667, 0.1667, 0.2202], ["C", 0.3333, 0.5, 0.2202], ["C", 0.5, 0.8333, 0.2202], ["C", 0.5, 0.3333, 0.2202], ["C", 0.6667, 0.6667, 0.2202], ["C", 0.8333, 0.0, 0.2202], ["C", 0.6667, 0.1667, 0.2202], ["C", 0.8333, 0.5, 0.2202], ["C", 0.0, 0.8333, 0.2202], ["C", 0.0, 0.3333, 0.2202], ["H", 0.1667, 0.6667, 0.2422], ["H", 0.3333, 0.0, 0.2422], ["H", 0.1667, 0.1667, 0.2422], ["H", 0.3333, 0.5, 0.2422], ["H", 0.5, 0.8333, 0.2422], ["H", 0.5, 0.3333, 0.2422], ["H", 0.6667, 0.6667, 0.2422], ["H", 0.8333, 0.0, 0.2422], ["H", 0.6667, 0.1667, 0.2422], ["H", 0.8333, 0.5, 0.2422], ["H", 0.0, 0.8333, 0.2422], ["H", 0.0, 0.3333, 0.2422], ["Pr", 0.78, 0.0239, 0.9389], ["N", 0.6712, 0.3469, 0.9625], ["N", 0.184, 0.5661, 0.8593], ["N", 0.6321, 0.4511, 0.6706], ["Pr", 0.423, 0.1062, 0.6232], ["O", 0.1315, 0.1599, 0.8349], ["Ti", 0.578, 0.8298, 0.8888], ["Pr", 0.2999, 0.6092, 0.7653], ["O", 0.6846, 0.1293, 0.7858], ["N", 0.0439, 0.4748, 0.7879], ["Pr", 0.7197, 0.9499, 0.7656], ["O", 0.5314, 0.9958, 0.5994], ["N", 0.0747, 0.9668, 0.7074], ["Ti", 0.3113, 0.516, 0.8779], ["Pr", 0.5022, 0.2023, 0.7873], ["O", 0.3979, 0.4764, 0.8483], ["O", 0.1708, 0.34, 0.8933], ["Pr", 0.5795, 0.2557, 0.7008], ["O", 0.1653, 0.3456, 0.9664], ["O", 0.7934, 0.4735, 0.8552], ["N", 0.3642, 0.4587, 0.7434], ["Pr", 0.596, 0.7013, 0.8254], ["O", 0.9458, 0.5926, 0.7215], ["O", 0.2348, 0.0572, 0.7709], ["Ti", 0.8472, 0.3861, 0.9463], ["N", 0.6451, 0.3308, 0.6032], ["N", 0.0369, 0.4891, 0.6009], ["O", 0.1241, 0.0451, 0.9094], ["Ti", 0.2364, 0.0724, 0.6836], ["O", 0.6676, 0.6751, 0.7165], ["Pr", 0.1244, 0.2418, 0.6176], ["O", 0.0279, 0.307, 0.7166], ["O", 0.9998, 0.5884, 0.6593], ["O", 0.0798, 0.8062, 0.8308], ["N", 0.9796, 0.0168, 0.6002], ["Pr", 0.0152, 0.8636, 0.6271], ["O", 0.8718, 0.5483, 0.9212], ["O", 0.4769, 0.4863, 0.9658], ["N", 0.202, 0.857, 0.603], ["Pr", 0.2237, 0.6773, 0.6282], ["Pr", 0.5435, 0.3541, 0.8539], ["Pr", 0.1216, 0.3737, 0.826], ["Pr", 0.8334, 0.6656, 0.6878], ["O", 0.9905, 0.0008, 0.9633], ["Pr", 0.0884, 0.8161, 0.744], ["O", 0.9701, 0.1284, 0.7671], ["O", 0.5055, 0.9911, 0.9664], ["O", 0.8977, 0.7409, 0.7768], ["Pr", 0.8996, 0.084, 0.6938], ["N", 0.5366, 0.7191, 0.7815], ["N", 0.3857, 0.0275, 0.6756], ["N", 0.6147, 0.444, 0.8054], ["Pr", 0.2592, 0.2683, 0.934], ["O", 0.1995, 0.7745, 0.9072], ["O", 0.5013, 0.1388, 0.8344], ["O", 0.8484, 0.1835, 0.5971], ["O", 0.4494, 0.4686, 0.5959], ["Pr", 0.1041, 0.5387, 0.6973], ["O", 0.7954, 0.935, 0.8153], ["Pr", 0.274, 0.818, 0.8618], ["O", 0.6352, 0.329, 0.7461], ["Pr", 0.3596, 0.7608, 0.9396], ["Pr", 0.9076, 0.5801, 0.8131], ["O", 0.9249, 0.1944, 0.6512], ["O", 0.1914, 0.8268, 0.9667], ["O", 0.6379, 0.817, 0.965], ["Pr", 0.6308, 0.5603, 0.7612], ["Pr", 0.6906, 0.0801, 0.8343], ["O", 0.7976, 0.8144, 0.6526], ["Pr", 0.6467, 0.5484, 0.9331], ["N", 0.534, 0.9396, 0.9114], ["Pr", 0.0382, 0.8211, 0.934], ["Pr", 0.0356, 0.9724, 0.805], ["Pr", 0.9429, 0.4444, 0.885], ["Pr", 0.1868, 0.2119, 0.7423], ["O", 0.3005, 0.1772, 0.5962], ["N", 0.6887, 0.0409, 0.7161], ["O", 0.0188, 0.512, 0.9669], ["Pr", 0.45, 0.5106, 0.6964], ["O", 0.4917, 0.3341, 0.907], ["O", 0.3426, 0.1572, 0.9647], ["O", 0.8342, 0.6823, 0.9655], ["O", 0.1793, 0.1053, 0.6495], ["O", 0.8426, 0.21, 0.9687], ["Pr", 0.8517, 0.3705, 0.6295], ["Pr", 0.449, 0.8676, 0.699], ["O", 0.9167, 0.249, 0.8522], ["O", 0.7821, 0.9102, 0.8943], ["Pr", 0.5252, 0.153, 0.9304], ["O", 0.8461, 0.667, 0.5988], ["N", 0.3381, 0.6403, 0.675], ["Pr", 0.6353, 0.5597, 0.6239], ["N", 0.448, 0.6402, 0.9045], ["O", 0.2646, 0.7473, 0.7314], ["O", 0.3545, 0.659, 0.5959], ["Pr", 0.012, 0.101, 0.8762], ["O", 0.3467, 0.2448, 0.7021], ["Pr", 0.8777, 0.3108, 0.7558], ["N", 0.7955, 0.2551, 0.9171], ["O", 0.6587, 0.7906, 0.5962], ["N", 0.5201, 0.8421, 0.8523], ["Pr", 0.7403, 0.9746, 0.624]]}, "definitions": "The barrier for holes is the channel's valence edge less the insulator's, and that for electrons is the insulator's conduction edge less the channel's. By our own rule, the glass's valence edge passes over one filled level for every 20 anions, which in oxides usually puts it 0.2 to 0.7 eV under the highest, and with nitrogen can put it further. Its conduction edge passes over up to as many empty levels that are spread over fewer than ten atoms.", "run_times": ["r²SCAN and HSE06 on the channel's crystal in our DFT code (8 atoms): 8 s on 16 vCPUs (Intel Xeon).", "melt, quench and vibrations of the glass with PET-MAD, 6 runs (94 atoms): 745 to 2,291 s each on 4 vCPUs (AMD EPYC, Intel Xeon).", "r²SCAN relaxation of the glass in our DFT code, 6 runs (94 atoms): 591 to 1,099 s each on 16 vCPUs (Intel Xeon).", "levels of the glass in our DFT code, once with HSE06 and twice with dielectric-dependent PBE0, 6 runs (94 atoms): 451 to 552 s each on 16 vCPUs (Intel Xeon).", "melt and quench of the insulator on the channel with PET-MAD, 10 runs (270 atoms): 620 to 3,597 s each on 16 vCPUs (AMD EPYC, Intel Xeon).", "r²SCAN relaxation of the stack in our DFT code, 10 runs (366 atoms): 353 to 1,117 s each on 16 vCPUs (AMD EPYC, Intel Xeon)."]}